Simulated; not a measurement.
{"formula": "NiPt", "space_group": "P-6m2", "property": "optical response and colour of a metal", "method": {"name": "r²SCAN", "program": "dft", "known_error": "In our tests on 21 metals, its reflectance near 633 nm missed the measured one by 4 percentage points in the median, but by 19 to 28 in copper, TiN and AuAl₂, and in an earlier test by 38 in VN."}, "notes": ["The spectrum is that of independent particles, without local fields or spin–orbit coupling. The free electrons' damping isn't calculated, but taken as 0.1 eV. The transitions between bands are smeared by 0.1 eV, and their lifetimes, which would smooth peaks and dips, are left out.", "A reflectance is a flat surface's at normal incidence, and the colour is that of its mirror reflection in daylight. They and ε are means over polarisations. The film is free-standing and has that mean ε, and the sunlight is AM1.5G. The sphere is far smaller than the wavelength, and a value for a range is a mean over photon energy.", "These are the figures of the magnetic order that is given, and can change much with that order. The plasma energy and colour can be far off if the moments are false.", "The lowest plasmon is taken as the first energy at which ε₁ rises through zero with an ε₂ under 2, or under 5 if that zero is sharp.", "The remaining notes are on the crystal's structure and ground state.", "r²SCAN can give a metal moments that are too large, or that the real one lacks, and can choose the wrong order."], "caution": "The crystal's structure or ground state is in some doubt; see the notes after the results.", "values": {"unscreened_plasma_energy_of_free_electrons_eV": 6.27, "least_unscreened_plasma_energy_over_polarisations_eV": 5.04, "polarisation_of_plasmon_and_onset": "across c", "lowest_plasmon_eV": null, "interband_onset_eV": null, "reflectance_percent": {"450 nm": 64, "550 nm": 70, "633 nm": 74, "650 nm": 74}, "permittivity_at_633_nm": {"ε1": -20, "ε2": 26}, "interband_ε2": {"0.5 eV": 76, "0.75 eV": 57, "1 eV": 40, "1.25 eV": 40, "1.5 eV": 40, "2 eV": 23, "3 eV": 12, "5 eV": 4.9}, "plasmonic_quality_−ε1/ε2_at_633_nm": 0.78, "colour_CIELAB": {"L*": 87, "a*": 1, "b*": 5, "C*": 5}, "sunlight_absorbed_by_an_opaque_piece_percent": 28, "daylight_through_a_10_nm_film_percent": 19, "width_of_hyperbolic_range_eV": 0.0, "absorption_of_a_small_sphere_in_water_um2_per_um3": {"400 to 700 nm": 14, "700 to 1350 nm": 3.1}, "mean_interband_ε2_from_800_to_2500_nm": 48}, "structure": {"cell": {"a": 2.72, "c": 4.159}, "sites": [["Ni", "1a", 0, 0, 0], ["Pt", "1d", "1/3", "2/3", 0.5]], "relaxed_in": "r²SCAN", "starting_structure": "a calculated one from the Open Quantum Materials Database"}, "ground_state": {"method": "r²SCAN", "program": "dft", "energy_above_hull_meV_per_atom": 103, "magnetic_order": "ferromagnetic"}, "notes_on_the_results": {"notes": ["The free electrons' plasma energy is 6.27 eV (6.8 across c and 5.0 along c). The plasmon is given for light polarised across c, where the crystal conducts best. That polarisation's ε₁ first rises through zero at 6.35 eV, but with an ε₂ of 3.7 that is too damped to count as a plasmon. With such a loss a zero counts only if its width is under a fifth of its energy, and this one's width is 3.09 eV. That polarisation has no plasmon up to 24 eV.", "For light polarised across c, the ε₂ of the transitions between bands is already over 1 at 0.3 eV, the lowest energy that is looked at, so no onset is given.", "At 633 nm, depending on the polarisation, it reflects 76% across c and 69% along c, a contrast of 7 points.", "The absorption of a small sphere of it in water has no strong, clear peak between 0.5 and 5 eV, but rises to 108 μm² per μm³ by 5 eV. The sphere's plasmon needs ε₁ near −3.5 and a small ε₂.", "From 7.52 eV to 7.94 eV, ε₁ is negative for one polarisation and positive for another, and that is the widest of several such stretches. But to count as hyperbolic it has to be larger in size than ε₂ in both, and no such range is 0.05 eV wide. Within that stretch it comes nearest at 7.72 eV, where ε is −0.11 + 4.3i across c and 0.78 + 3.3i along c.", "The remaining notes are on the crystal's structure and ground state.", "The crystal lies 103 meV per atom above another structure of this formula, one from the Materials Project in space group P4/mmm."]}, "run_times": {"this_property": ["r²SCAN single point with independent-particle optics (2 atoms, 9,216 k-points, 40 bands, k·p interpolation between the k-points, spin-polarised): 1.8 min on 4 vCPUs (Intel Xeon)."]}}